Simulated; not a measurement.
{"formula": "Ba3Bi2F", "space_group": "Cmcm", "property": "optical response and colour of a metal", "method": {"name": "r²SCAN+rVV10", "program": "dft", "known_error": "In our tests on 21 metals, its reflectance near 633 nm missed the measured one by 4 percentage points in the median, but by 19 to 28 in copper, TiN and AuAl₂, and in an earlier test by 38 in VN."}, "notes": ["The spectrum is that of independent particles, without local fields or spin–orbit coupling. The free electrons' damping isn't calculated, but taken as 0.1 eV. The transitions between bands are smeared by 0.1 eV, and their lifetimes, which would smooth peaks and dips, are left out.", "A reflectance is a flat surface's at normal incidence, and the colour is that of its mirror reflection in daylight. They and ε are means over polarisations. The film is free-standing and has that mean ε, and the sunlight is AM1.5G. The sphere is far smaller than the wavelength, and a value for a range is a mean over photon energy.", "The lowest plasmon is taken as the first energy at which ε₁ rises through zero with an ε₂ under 2, or under 5 if that zero is sharp. The strongest peak of energy loss can lie far higher. Over 8 eV ε₁ often grazes zero, so the plasmon can be many eV wide, and another zero could have counted. Its energy hasn't been tested against measurement."], "structure": {"cell": {"a": 4.648, "b": 24.602, "c": 7.472}, "sites": [["Ba", "4c", 0, 0.2127, 0.25], ["Ba", "8f", 0, 0.4128, 0.0153], ["Bi", "4c", 0, 0.0079, 0.25], ["Bi", "4c", 0, 0.8225, 0.25], ["F", "4c", 0, 0.6548, 0.25]], "relaxed_in": "r²SCAN+rVV10", "starting_structure": "a calculated one from the Alexandria database"}, "values": {"unscreened_plasma_energy_of_free_electrons_eV": 2.43, "least_unscreened_plasma_energy_over_polarisations_eV": 0.09, "polarisation_of_plasmon_and_onset": "along c", "lowest_plasmon_eV": 8.09, "interband_onset_eV": null, "reflectance_percent": {"450 nm": 33, "550 nm": 34, "633 nm": 29, "650 nm": 28}, "permittivity_at_633_nm": {"ε1": 9.7, "ε2": 4.4}, "interband_ε2": {"0.5 eV": 4.9, "0.75 eV": 3.8, "1 eV": 4.6, "1.25 eV": 2.9, "1.5 eV": 2.5, "2 eV": 4.7, "3 eV": 7.9, "5 eV": 5.6}, "colour_CIELAB": {"L*": 64, "a*": -4, "b*": 0, "C*": 4}, "sunlight_absorbed_by_an_opaque_piece_percent": 68, "daylight_through_a_10_nm_film_percent": 46, "width_of_hyperbolic_range_eV": 0.47, "absorption_of_a_small_sphere_in_water_um2_per_um3": {"400 to 700 nm": 11, "700 to 1350 nm": 7.6}, "mean_interband_ε2_from_800_to_2500_nm": 3.6}, "ground_state": {"method": "r²SCAN+rVV10", "program": "dft", "energy_above_hull_meV_per_atom": 45, "magnetic_order": "none"}, "notes_on_the_results": {"notes": ["The free electrons' plasma energy is 2.43 eV (2.5 along a, 0.1 along b and 3.4 along c). The plasmon is given for light polarised along c, where the crystal conducts best. That polarisation's ε₁ first rises through zero at 1.36 eV, but with an ε₂ of 4.2 that is too damped to count as a plasmon. With such a loss a zero counts only if its width is under a fifth of its energy, and this one's width is 0.61 eV. The lowest zero that is sharp, or has little loss, is the plasmon at 8.09 eV.", "Up to 8 eV, the mean ε₂ of the transitions between bands has a local peak of 10 at 3.5 eV. For light polarised along c, the ε₂ of the transitions between bands is already over 1 at 0.3 eV, the lowest energy that is looked at, so no onset is given. A clear window, in which it stays under 1 just above the plasmon, is looked for only where the plasmon lies under 5 eV.", "At 633 nm, by axis, ε is 8.7 + 3.4i along a, 13 + 5.9i along b and 7.0 + 3.9i along c. Depending on the polarisation, it reflects 26% along a, 35% along b and 24% along c, a contrast of 11 points.", "Between 0.5 and 5 eV, a small sphere of it in water absorbs with its most prominent peak at 1.24 eV, where its cross-section for each volume is 9.9 μm² per μm³ and ε is −1.8 + 5.1i for the polarisation that absorbs most. By 5 eV that cross-section has risen further, to 85. The sphere's plasmon needs ε₁ near −3.5 and a small ε₂.", "From 0.3 eV, the lowest energy that is looked at, to 0.77 eV the crystal is hyperbolic: ε₁ is negative for one polarisation and positive for another, and in both larger in size than ε₂. The loss matters least at 0.48 eV, where ε is −20 + 8.4i along a, 12 + 3.0i along b and −42 + 20i along c. Its upper end is set by the negative ε₁, and just beyond it ε is −8.7 + 8.8i along c."]}, "run_times": {"this_property": ["r²SCAN+rVV10 single point with independent-particle optics (12 atoms, 144 k-points, 72-point k-mesh for the optics, 211 bands, k·p interpolation between the k-points): 56 s on 16 vCPUs (AMD EPYC)."]}}